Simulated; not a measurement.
{"formula": "Y2CoPt3Ga4", "space_group": "P-4m2", "property": "plasma frequency and Fermi velocity", "method": {"name": "r²SCAN", "program": "The DFT code and BoltzTraP2 26.3.1", "known_error": "In our tests on 28 metals, its plasma frequencies missed the measured ones by 13% in the median and were mostly too high, most of all in the magnets Fe and FeSn, at 1.7 and 2.6 times the measured."}, "notes": ["BoltzTraP2 interpolated the bands from 1794 irreducible k-points. The sums over the Fermi surface are at 300 K, without spin–orbit coupling, averaged over magnetic domains. The plasma frequency is Drude's, unscreened. All electrons are taken to have one mean free path λ, which isn't calculated. Correlations that make electrons heavier are left out.", "These are the figures of the magnetic order that is given, and can change much with that order.", "The remaining notes are on the crystal's structure and ground state.", "r²SCAN puts the magnetic metals Cr, Fe and Co too low in energy beside many of their compounds, so one that has been made can seem unstable, most of all where that element is among its competing phases.", "r²SCAN can give a metal moments that are too large, or that the real one lacks, and can choose the wrong order."], "structure": {"cell": {"a": 4.112, "c": 10.59}, "sites": [["Y", "2g", 0, 0.5, 0.2404], ["Co", "1a", 0, 0, 0], ["Pt", "1b", 0.5, 0.5, 0], ["Pt", "2g", 0, 0.5, 0.6403], ["Ga", "1c", 0.5, 0.5, 0.5], ["Ga", "1d", 0, 0, 0.5], ["Ga", "2g", 0, 0.5, 0.8736]], "relaxed_in": "r²SCAN", "starting_structure": "a calculated one from the Alexandria database"}, "values": {"plasma_frequency_eV": 3.56, "rms_fermi_velocity_1e5_m_per_s": 3.92, "resistivity_times_mean_free_path_1e-16_ohm_m2": 16.5, "lowest_plasma_frequency_eV": 3.04, "highest_plasma_frequency_eV": 3.79, "resistivity_times_mean_free_path_along_best_axis_1e-16_ohm_m2": 14.1, "resistivity_times_mean_free_path_along_worst_axis_1e-16_ohm_m2": 24.8}, "ground_state": {"method": "r²SCAN", "program": "dft", "energy_above_hull_meV_per_atom": 46, "magnetic_order": "antiferromagnetic"}, "notes_on_the_results": {"notes": ["The plasma frequency is 3.79 eV in the ab plane and 3.04 along c, with a root mean square of 3.56. On their own k-mesh, these sums have 0.56 states per eV and atom at the Fermi level.", "The resistivity times λ is 14.1 × 10⁻¹⁶ Ω m² in the ab plane and 24.8 along c, with a harmonic mean of 16.5."]}, "run_times": {"this_property": ["r²SCAN single point with band energies, 14 runs (20 atoms, 240 k-points, spin-polarised): from 79 s (bands at 46 k-points) to 4.9 min (bands at 320 k-points) on 16 vCPUs (AMD EPYC), summing to 50 min.", "BoltzTraP2, band interpolation and Boltzmann transport, 5 runs (20 atoms, 28 bands): from 4 s (46 irreducible k-points) to 38 s (1,794 irreducible k-points) on 4 vCPUs (AMD EPYC), summing to 68 s.", "Together these used 13 vCPU-hours."]}}